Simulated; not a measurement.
{"formula": "ZnAl2Br8", "space_group": "C2/m", "property": "band gap", "method": {"name": "HSE06, without phonons or spin–orbit coupling, but for the values that name the coupling", "program": "dft"}, "notes": ["Coordinates of k are in the reciprocal axes of the conventional cell."], "caution": "The crystal's structure or ground state is in some doubt; see the notes after the results.", "structure": {"cell": {"a": 13.243, "b": 8.01, "c": 6.235, "beta": 91.68}, "sites": [["Zn", "2a", 0, 0, 0], ["Al", "4i", 0.1758, 0, 0.6233], ["Br", "4i", 0.1716, 0, 0.2517], ["Br", "4i", 0.34, 0, 0.732], ["Br", "8j", 0.0839, 0.2232, 0.764]], "relaxed_in": "r²SCAN+rVV10", "starting_structure": "a calculated one from the Alexandria database"}, "values": {"band_gap_eV": 4.6, "gap_type": "direct", "valence_top_at": "Γ", "conduction_bottom_at": "Γ", "least_direct_gap_eV": 4.6, "band_gap_with_spin_orbit_eV": 4.55}, "ground_state": {"method": "r²SCAN+rVV10", "program": "dft", "energy_above_hull_meV_per_atom": 21, "band_gap_eV": 3.86, "magnetic_order": "none"}, "notes_on_the_results": {"notes": ["The valence bands are as high at a point near k = (0.33, 0, 0.12), to within 0.01 eV.", "The gap with spin–orbit coupling is HSE06's, less the 0.05 eV that the coupling takes from the gap in r²SCAN on this structure.", "The remaining notes are on the crystal's structure and ground state.", "The crystal's relaxation moved far from the starting structure."], "on_the_method": {"known_error": "In our tests on ten ionic halides to which it gave 4 to 6 eV, HSE06 was 1.1 to 2.6 eV narrower than the measured band gap."}}, "run_times": {"this_property": ["HSE06 single point with band energies (11 atoms, 18 k-points, bands at 6 k-points): 16 s on 16 vCPUs (Intel Xeon).", "r²SCAN single point, 2 runs (11 atoms): 7 s (30 k-points) and 13 s (120 k-points) on 4 vCPUs.", "r²SCAN single point with band energies (11 atoms, 30 k-points, bands at 68 k-points): 28 s on 16 vCPUs (Intel Xeon).", "r²SCAN single point with band energies (11 atoms, 30 k-points, bands at 6 k-points): 5 s on 4 vCPUs (AMD EPYC).", "r²SCAN+SOC single point with band energies (11 atoms, 30 k-points, with a search for the band edges over many further k-points): 20 s on 16 vCPUs (Intel Xeon).", "Together these used 19 vCPU-minutes.", "Of these, the runs added for a study of the band edges with spin–orbit coupling (methods run: r²SCAN, r²SCAN+SOC) used 14 vCPU-minutes.", "A calculation may also rest on runs that weren't added for it."]}}